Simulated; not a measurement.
{"formula": "Ta2WSi6", "space_group": "C222", "property": "orbital make-up of the electronic states", "method": {"name": "r²SCAN, with Löwdin's projections of the states", "program": "our DFT code", "known_error": "In our tests on 61 crystals, our DFT code and VASP agreed within 0.05 eV on a centre and 1 point on a share nine times in ten, but another choice of orbitals often changes a share by 10 to 60% of itself, and typically moves a centre by 0.1 eV, or by 0.3 for an early metal's d and 0.7 for a metal's p."}, "notes": ["Our DFT code projects the states on free atoms' orbitals, made orthogonal by Löwdin's method, and our own script averages over energy, so counts and shares are approximate.", "A shell's centre is the mean energy of the middle 80% of its filled states, over all its element's atoms, and its marks are the means around their 10% and 90% points. Its count includes its share of the bonds, so a formally empty shell has one too.", "Energies are from the Fermi level, and states are counted down to −17 eV. A shell may have gaps between its marks, so its centre is a mean and needn't be a level. Weight in a distant band can pull a mark far out, and the centre too.", "Densities of states are of both spins, and are converged to about 5%, except beside narrow peaks and in dips. Those at the Fermi level are averaged over about 0.1 eV, so beside a steep edge they take in its tail.", "The rest of the states lies in shells that aren't named, such as most elements' outer s, or in no orbital, as between the atoms. Most metals' empty p shells aren't projected on, so their neighbours' counts and shares take in part of that weight.", "These states are calculated without spin–orbit coupling, which would split Ta 5d and W 5d."], "structure": {"cell": {"a": 4.706, "b": 8.234, "c": 6.522}, "sites": [["Ta", "4k", 0.25, 0.25, 0.6657], ["W", "2a", 0, 0, 0], ["Si", "4g", 0, 0.3399, 0], ["Si", "8l", 0.2398, 0.4217, 0.3317]], "relaxed_in": "r²SCAN", "starting_structure": "a calculated one, made by putting other elements into a structure from the Materials Project or the Crystallography Open Database and relaxing it with the learned potential PET-OMat"}, "values": {"filled_shells": {"Ta 5d": {"electrons_per_atom": 4.5, "centre_eV": -3.29, "lower_mark_eV": -8.0, "upper_mark_eV": -0.8}, "W 5d": {"electrons_per_atom": 5.4, "centre_eV": -3.41, "lower_mark_eV": -7.6, "upper_mark_eV": -1.0}, "Si 3p": {"electrons_per_atom": 2.7, "centre_eV": -4.94, "lower_mark_eV": -10.2, "upper_mark_eV": -2.0}}, "states_at_the_fermi_level_per_eV_per_atom": 0.25, "mean_states_per_eV_per_atom_in_ranges_from_the_fermi_level": {"−1.5 to 0 eV": 0.26, "−0.3 to 0 eV": 0.32, "0 to 0.3 eV": 0.21, "0 to 1.5 eV": 0.23}, "shares_at_the_fermi_level_percent": {"Ta 5d": 50, "W 5d": 21, "Si 3p": 19, "the rest": 10}, "states_at_the_fermi_level_per_eV_per_atom_of_its_element": {"Ta 5d": 0.57, "W 5d": 0.48, "Si 3p": 0.073}}, "ground_state": {"method": "r²SCAN", "program": "our DFT code", "energy_above_hull_meV_per_atom": 30, "magnetic_order": "none"}, "notes_on_the_results": {"notes": ["Within 1.5 eV of the Fermi level the density of states, per eV and atom and averaged over about 0.1 eV, is highest (0.34) at −0.25 eV. Within 1.5 eV of the Fermi level it is lowest (0.14) at +0.95 eV."]}, "run_times": {"this_property": ["Our DFT code, r²SCAN single point with density of states (9 atoms, 486 k-points, 2,560-point k-mesh for the density of states): 28 s on 16 vCPUs (AMD EPYC)."]}}